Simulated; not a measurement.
{"formula": "K2Se2S", "space_group": "Cmc2_1", "property": "relaxed structure and formation energy", "method": {"name": "r²SCAN+rVV10", "program": "dft"}, "notes": ["A learned potential took the relaxation's first steps, and DFT finished it. No distortion of lower symmetry was looked for, except any that an order of spins or orbitals brings, so the crystal may be unstable against one.", "The hull is built from a list of measured and predicted phases of these elements, in the same method. Most of those were relaxed by a learned potential and then loosely by DFT, which in a few left the potential's cell as it was.", "A label such as K1 counts that element's sites, in the structure's order.", "The formation energy is relative to bcc K, trigonal Se and orthorhombic S₈.", "Our list of phases has no other structure of this formula, so none was compared.", "The gap in r²SCAN+rVV10 is typically 20 to 30% too narrow, by our tests."], "values": {"formation_energy_eV_per_atom": -0.93, "energy_above_hull_meV_per_atom": 32, "cohesive_energy_eV_per_atom": 2.99, "band_gap_eV": 1.11, "gap_is_direct": false, "least_direct_gap_eV": 1.33, "density_g_per_cm3": 3.05, "volume_Å3_per_atom": 29.22, "magnetic_order": "none", "dimensions_of_bonding": 3, "is_polar": true, "nearest_neighbours_Å": {"Se–S": 2.25, "K–S": 3.14}, "neighbours": {"K1": "1 S at 3.22 Å and 6 Se (2 at 3.37, 2 at 3.39 and 2 at 3.40 Å)", "K2": "2 S at 3.14 and 3.42 Å and 6 Se (2 at 3.32, 2 at 3.35 and 2 at 3.43 Å)", "Se": "1 S at 2.25 Å and 6 K at 3.32 to 3.43 Å", "S": "2 Se at 2.25 Å (106° apart) and 3 K (1 at 3.14, 1 at 3.22 and 1 at 3.42 Å)"}, "shortest_distances_of_other_pairs_Å": {"K–K": 3.7}, "lowest_mixture_of_other_formulas": [{"formula": "K2Se3", "space_group": "Cmc2_1", "share_of_atoms": 0.667, "formation_energy_eV_per_atom": -0.957, "structure_is_from": "the Materials Project"}, {"formula": "K2S3", "space_group": "Cmc2_1", "share_of_atoms": 0.333, "formation_energy_eV_per_atom": -0.972, "structure_is_from": "the Materials Project"}], "energy_above_that_mixture_meV_per_atom": 32}, "structure": {"cell": {"a": 7.526, "b": 10.462, "c": 7.421}, "sites": [["K", "4a", 0, 0.091, 0], ["K", "4a", 0, 0.3985, 0.246], ["Se", "8b", 0.2396, 0.3442, 0.8608], ["S", "4a", 0, 0.304, 0.6876]], "relaxed_in": "r²SCAN+rVV10", "before_relaxation": {"source": "a calculated one, made by putting other elements into a structure from the Materials Project or the Crystallography Open Database and relaxing it with the learned potential PET-OMat", "space_group": "Cmc2_1", "cell": {"a": 7.672, "b": 10.66, "c": 7.756}, "sites": [["K", "4a", 0, 0.0925, 0], ["K", "4a", 0, 0.4004, 0.2381], ["Se", "8b", 0.2387, 0.3413, 0.8543], ["S", "4a", 0, 0.3032, 0.6892]]}}, "notes_on_the_results": {"notes": ["No moments survive from a start with parallel spins.", "The band gap is indirect, from the zone-boundary point k = (0.5, 0.5, 0) to the zone-boundary point k = (0, 1, 0). The least direct gap lies at the zone-boundary point k = (0, 1, 0). Here k is in the reciprocal axes of the conventional cell."], "on_the_method": {"known_error": "On compounds with a large volume per atom in our tests, it missed measured formation enthalpies by 0.06 eV per atom and volumes by 1.7% on average. Its competing phases and elements may have used any of our builds. Put on one zero, their energies agreed within 0.13 meV per atom in nine of ten, but about one magnetic run in fifty ended in another state."}}, "run_times": {"relaxation_and_ground_state": ["The learned potential PET-MAD, first guess at the structure, which DFT may not use (10 atoms): 11 s on 4 vCPUs (Intel Xeon).", "r²SCAN+rVV10 single point, 2 runs (10 atoms): 18 s (36 k-points, spin-polarised) and 21 s (128 k-points) on 4 vCPUs (Intel Xeon).", "r²SCAN+rVV10 relaxation (10 atoms, 36 k-points, 6 steps): 24 s on 4 vCPUs (Intel Xeon).", "r²SCAN+rVV10 single point with band energies (10 atoms, 36 k-points, bands at 53 k-points): 7 s on 16 vCPUs (Intel Xeon).", "r²SCAN+rVV10 single point with band energies (10 atoms, 36 k-points, bands at 19 k-points): 17 s on 4 vCPUs (Intel Xeon).", "Together these used 7.9 vCPU-minutes."]}}